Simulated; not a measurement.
{"material": "amorphous SiO₂/largely crystalline HfO₂ with an oxide layer of 50% Ga and 50% Sc", "family": "dipole layers between amorphous silica and largely crystalline hafnia", "design": {"dopant": "Ga", "codopant": "Sc", "share": 50}, "added_cations_1e14_per_cm2": {"Ga": 3.63, "Sc": 3.63}, "method": "Learned potentials made this structure. NEP89 quenched the two films, and PET-MAD relaxed them, and then, with every mass set to 25 u, melted the middle of the stack at 5000 K, held it at 3200 K for 4.5 ps, cooled it to 1400 K in 9 ps and then to 100 K, and relaxed it. r²SCAN at 500 eV (PAW, Γ point, dipole correction) then relaxed it for up to 12 steps, towards 0.12 eV/Å. Atoms tagged 0 stayed where the potentials put them, and those tagged 2 moved as one body. The undoped stacks' and crystalline oxides' values were calculated beforehand in the DFT code, with the same PAW files. A threshold shift is the vacuum step of a blank, which is the same stack with a layer of HfO₂, less this stack's.", "check_against_measurements": "This method missed its check: for six elements, differences between mean shifts were 0.32 V off, where 0.25 was allowed and predicting no change gives 0.44. That supports a large change's direction, and not its size. The other quantities are unchecked. No measured shift was compared for Ga. Measured with Sc alone, in other stacks: −0.05 V for a whole film of its oxide, with fixed charge taken out (Adachi et al., ECS Transactions 11(4), 157, 2007).", "limits": "There is no silicon channel, gate metal or fixed charge, and the layer was put at the interface by hand. The potentials have no explicit long-range electrostatics. PET-MAD's energies favour large dipoles more than r²SCAN's do, so it probably exaggerates differences between layers. The slab's free faces can set its gap. The melt's height is fixed by an assumed volume for each oxide, which the added thickness mostly repeats.", "note": "This is one small glass. Its step scatters from glass to glass by 0.6 to 1.2 V, depending on the layer, so only the mean of many is a prediction. A state's shares are as the DFT code divides it among the atoms, and another division would give other shares.", "zero_of_the_shifts": "The blank only adds HfO₂ to HfO₂, which should shift nothing, yet its vacuum step lies 0.26 ± 0.05 V from that of the stack with no layer, for an unknown cause. So the zero of these shifts is unsure by about that much, and those from the blank were mostly more negative than the measured ones. This layer's mean shift is negative from the blank and positive from the stack with no layer, so the calculation doesn't show which way it moves a threshold.", "threshold_shift_of_all_cells_V": {"mean": -0.052, "standard_error": 0.061, "cells": 126, "mean_from_the_stack_with_no_layer": 0.207}, "r2SCAN": {"vacuum_step_hafnia_less_silica_eV": -0.907, "slab_gap_eV": 3.992, "highest_filled_state_shares": {"O": 0.93, "Si": 0.01, "Hf": 0.0, "Ga": 0.02, "Sc": 0.04}, "lowest_empty_state_shares": {"O": 0.3, "Si": 0.02, "Hf": 0.07, "Ga": 0.01, "Sc": 0.6}, "threshold_shift_V": -0.1, "largest_force_left_eV_per_angstrom": 0.067, "dopants": {"Ga": {"effective_coordination_number": 4.29, "oxygen_bond_angstrom": 1.889, "share_of_its_oxygens_on_Si": 0.18, "share_of_its_oxygens_on_Hf": 0.71}, "Sc": {"effective_coordination_number": 4.06, "oxygen_bond_angstrom": 2.032, "share_of_its_oxygens_on_Si": 0.56, "share_of_its_oxygens_on_Hf": 0.5}}, "Si_O_Si_bridges": 42, "oxygens_on_one_Si": 12, "O_O_bonds": 0}, "structure_from_the_learned_potentials": {"cell_angstrom": [10.5, 10.5, 29.0], "elements": "O Si O Si O O O O O O Si O Si O O O O Si O Si O O O Si O O Si O O O O Si Si Si O O Si O Si O O O O O O O Si Si Si O Si O Si Si O Si O O O O Si O Si Si O O O O O O Si O O Hf O O Hf Hf Hf Hf O Hf O O Hf O Hf Hf Hf Hf O Hf O O O Hf O O Hf Hf O O O O O O O O O O O Hf Hf O O O O O Hf O Hf Hf O Hf Hf O O O Hf O O O O O O O Hf O O O O O O O O O Ga Sc O Sc O Ga Ga O O O O Ga O O Sc O Sc O", "tags": "01110011101001001010010001100110000011100011000111010000011110111111101121121222211212222111122112211222212212121121222121121112222112111112121111111111111111111111", "positions_angstrom": [[3.092, 1.121, 7.793], [1.049, 7.258, 12.394], [5.179, 6.027, 10.142], [7.068, 9.093, 11.339], [2.183, 6.984, 6.002], [3.866, 6.94, 8.042], [1.818, 2.071, 10.02], [0.5, 6.906, 10.921], [2.636, 0.672, 12.276], [9.058, 6.115, 8.711], [2.435, 9.87, 13.388], [5.565, 9.463, 7.634], [1.804, 0.98, 8.758], [0.116, 4.534, 9.582], [3.583, 2.873, 5.979], [0.832, 9.074, 6.64], [1.017, 10.209, 14.043], [8.568, 6.41, 7.2], [1.73, 10.227, 9.852], [7.041, 9.083, 8.196], [3.903, 4.361, 8.276], [9.325, 9.261, 15.008], [1.005, 6.893, 8.313], [4.42, 4.039, 6.762], [9.868, 6.897, 6.311], [5.843, 8.087, 11.765], [8.908, 8.224, 13.832], [9.535, 0.22, 5.632], [8.294, 2.97, 8.261], [10.464, 0.908, 11.637], [3.644, 9.849, 14.423], [8.001, 0.454, 6.165], [0.483, 0.132, 6.367], [3.167, 1.306, 6.188], [6.786, 10.088, 5.427], [8.024, 4.979, 6.578], [3.176, 5.649, 13.622], [6.792, 5.603, 12.171], [7.026, 4.027, 11.824], [7.524, 7.674, 7.442], [7.779, 2.079, 5.986], [0.487, 0.898, 7.814], [7.275, 8.741, 9.753], [9.77, 5.504, 15.647], [7.997, 10.326, 7.694], [5.934, 3.531, 6.968], [3.774, 6.914, 6.398], [8.998, 4.414, 9.241], [1.44, 0.826, 11.073], [2.126, 8.49, 12.506], [7.532, 3.424, 6.91], [4.283, 6.159, 12.602], [3.947, 5.738, 9.149], [5.308, 9.598, 6.038], [4.627, 8.132, 5.686], [0.841, 7.464, 6.789], [4.285, 0.281, 5.62], [8.289, 8.656, 12.395], [6.948, 0.18, 11.379], [1.078, 8.58, 16.133], [0.274, 9.882, 15.441], [4.343, 5.45, 5.934], [0.987, 5.978, 9.652], [5.538, 6.506, 11.665], [8.09, 4.09, 10.55], [1.683, 5.874, 13.017], [3.381, 4.05, 13.954], [2.553, 5.655, 10.001], [0.274, 0.791, 16.23], [1.712, 0.873, 5.555], [8.367, 6.305, 15.976], [5.557, 3.321, 11.653], [3.722, 3.149, 21.566], [6.77, 1.398, 18.039], [8.074, 0.625, 13.794], [8.922, 8.395, 23.521], [1.452, 8.348, 18.313], [10.219, 3.144, 23.149], [2.308, 8.396, 22.048], [4.971, 3.144, 23.151], [6.443, 10.144, 21.759], [3.628, 3.408, 16.125], [1.964, 4.7, 16.245], [8.971, 6.644, 21.563], [9.3, 10.109, 19.499], [8.922, 1.397, 23.521], [10.219, 6.644, 23.149], [10.22, 10.143, 23.15], [7.556, 1.394, 22.045], [1.388, 4.824, 18.298], [2.623, 8.289, 19.963], [4.092, 2.855, 19.51], [8.265, 7.183, 17.376], [8.971, 10.143, 21.564], [3.673, 8.397, 23.524], [6.353, 4.74, 18.092], [7.883, 1.407, 19.898], [3.673, 4.901, 23.525], [2.307, 4.898, 22.049], [4.138, 6.733, 19.535], [10.43, 1.474, 19.534], [0.863, 4.895, 23.571], [3.673, 1.398, 23.524], [8.922, 4.896, 23.522], [1.194, 6.646, 21.76], [7.811, 8.33, 19.837], [8.973, 3.145, 21.563], [6.116, 8.394, 23.569], [0.082, 3.203, 17.681], [6.444, 3.144, 21.76], [10.286, 4.921, 19.603], [4.97, 10.144, 23.15], [1.396, 1.29, 17.877], [2.933, 9.987, 17.855], [6.115, 1.394, 23.572], [5.124, 8.323, 16.35], [1.193, 3.145, 21.762], [1.194, 10.146, 21.761], [7.557, 4.894, 22.046], [7.636, 2.082, 16.089], [2.306, 1.396, 22.049], [9.102, 6.691, 19.384], [7.482, 4.977, 16.276], [7.556, 8.395, 22.046], [6.466, 8.647, 17.918], [5.212, 1.174, 19.502], [5.648, 0.041, 17.068], [3.722, 10.146, 21.565], [4.97, 6.644, 23.149], [6.443, 6.644, 21.758], [3.722, 6.647, 21.565], [7.709, 5.109, 19.801], [5.057, 8.748, 19.366], [0.864, 8.395, 23.573], [5.303, 2.938, 17.683], [7.953, 10.162, 17.993], [9.328, 3.106, 19.548], [2.628, 1.295, 19.854], [2.518, 5.113, 19.917], [0.864, 1.394, 23.573], [5.826, 6.684, 18.305], [6.115, 4.893, 23.571], [10.364, 8.22, 19.693], [0.472, 6.579, 17.744], [5.188, 2.211, 14.425], [2.702, 3.167, 18.071], [4.264, 6.76, 16.364], [8.527, 1.197, 12.093], [0.451, 10.047, 18.32], [1.054, 6.473, 15.678], [7.792, 3.097, 12.931], [4.0, 10.241, 16.233], [3.907, 10.22, 19.599], [4.971, 4.715, 19.598], [4.842, 5.034, 16.483], [7.932, 3.249, 18.121], [3.094, 6.647, 14.904], [6.984, 1.876, 14.416], [3.047, 1.487, 16.233], [10.347, 7.478, 13.483], [8.992, 3.475, 16.362], [3.024, 6.819, 17.81], [4.225, 2.516, 12.812], [7.962, 7.166, 14.653]]}, "structure_after_r2SCAN": {"cell_angstrom": [10.5, 10.5, 29.0], "elements": "O Si O Si O O O O O O Si O Si O O O O Si O Si O O O Si O O Si O O O O Si Si Si O O Si O Si O O O O O O O Si Si Si O Si O Si Si O Si O O O O Si O Si Si O O O O O O Si O O Hf O O Hf Hf Hf Hf O Hf O O Hf O Hf Hf Hf Hf O Hf O O O Hf O O Hf Hf O O O O O O O O O O O Hf Hf O O O O O Hf O Hf Hf O Hf Hf O O O Hf O O O O O O O Hf O O O O O O O O O Ga Sc O Sc O Ga Ga O O O O Ga O O Sc O Sc O", "tags": "01110011101001001010010001100110000011100011000111010000011110111111101121121222211212222111122112211222212212121121222121121112222112111112121111111111111111111111", "positions_angstrom": [[3.092, 1.121, 7.793], [1.0, 7.31, 12.295], [5.201, 6.039, 10.104], [7.023, 9.133, 11.283], [2.183, 6.984, 6.002], [3.866, 6.94, 8.042], [1.802, 2.108, 9.976], [0.429, 6.941, 10.84], [2.594, 0.736, 12.2], [9.058, 6.115, 8.711], [2.386, 9.904, 13.264], [5.565, 9.463, 7.634], [1.804, 0.98, 8.758], [0.118, 4.525, 9.566], [3.583, 2.873, 5.979], [0.832, 9.074, 6.64], [0.95, 10.247, 13.873], [8.568, 6.41, 7.2], [1.688, 10.252, 9.857], [7.041, 9.083, 8.196], [3.903, 4.361, 8.276], [9.266, 9.331, 14.898], [1.005, 6.893, 8.313], [4.42, 4.039, 6.762], [9.868, 6.897, 6.311], [5.827, 8.116, 11.745], [8.871, 8.304, 13.716], [9.535, 0.22, 5.632], [8.294, 2.97, 8.261], [10.404, 1.004, 11.578], [3.592, 9.889, 14.287], [8.001, 0.454, 6.165], [0.483, 0.132, 6.367], [3.167, 1.306, 6.188], [6.786, 10.088, 5.427], [8.024, 4.979, 6.578], [3.105, 5.696, 13.492], [6.774, 5.628, 12.153], [6.992, 4.057, 11.778], [7.524, 7.674, 7.442], [7.779, 2.079, 5.986], [0.487, 0.898, 7.814], [7.271, 8.714, 9.73], [9.681, 5.566, 15.473], [7.997, 10.326, 7.694], [5.934, 3.531, 6.968], [3.774, 6.914, 6.398], [8.999, 4.42, 9.231], [1.379, 0.889, 11.037], [2.087, 8.532, 12.371], [7.532, 3.424, 6.91], [4.247, 6.191, 12.509], [3.947, 5.738, 9.149], [5.308, 9.598, 6.038], [4.627, 8.132, 5.686], [0.841, 7.464, 6.789], [4.285, 0.281, 5.62], [8.301, 8.747, 12.269], [6.861, 0.216, 11.247], [1.039, 8.669, 15.967], [0.222, 9.954, 15.285], [4.343, 5.45, 5.934], [0.977, 5.974, 9.637], [5.535, 6.535, 11.628], [8.08, 4.119, 10.53], [1.621, 5.903, 12.869], [3.304, 4.098, 13.808], [2.546, 5.663, 9.995], [0.219, 0.883, 16.031], [1.712, 0.873, 5.555], [8.274, 6.356, 15.783], [5.529, 3.368, 11.549], [3.635, 3.242, 21.357], [6.698, 1.483, 17.84], [7.919, 0.594, 13.658], [8.835, 8.489, 23.311], [1.367, 8.437, 18.132], [10.132, 3.238, 22.94], [2.221, 8.49, 21.839], [4.884, 3.238, 22.941], [6.356, 10.238, 21.549], [3.55, 3.478, 15.952], [1.872, 4.781, 16.055], [8.884, 6.737, 21.354], [9.223, 10.191, 19.298], [8.835, 1.491, 23.311], [10.132, 6.737, 22.939], [10.133, 10.237, 22.94], [7.469, 1.488, 21.836], [1.291, 4.902, 18.106], [2.547, 8.383, 19.764], [4.013, 2.942, 19.309], [8.185, 7.229, 17.18], [8.884, 10.237, 21.354], [3.586, 8.491, 23.315], [6.265, 4.83, 17.885], [7.811, 1.506, 19.689], [3.586, 4.995, 23.316], [2.22, 4.991, 21.84], [4.054, 6.819, 19.331], [10.357, 1.561, 19.338], [0.776, 4.988, 23.362], [3.586, 1.491, 23.314], [8.836, 4.99, 23.312], [1.107, 6.74, 21.551], [7.73, 8.412, 19.627], [8.886, 3.238, 21.353], [6.029, 8.487, 23.36], [-0.008, 3.286, 17.483], [6.357, 3.238, 21.551], [10.199, 5.002, 19.413], [4.883, 10.237, 22.941], [1.318, 1.375, 17.684], [2.853, 10.073, 17.679], [6.028, 1.488, 23.362], [5.049, 8.411, 16.166], [1.106, 3.238, 21.552], [1.107, 10.24, 21.551], [7.47, 4.988, 21.836], [7.574, 2.124, 15.919], [2.219, 1.49, 21.84], [9.024, 6.771, 19.189], [7.374, 5.035, 16.046], [7.469, 8.489, 21.836], [6.386, 8.731, 17.725], [5.133, 1.262, 19.304], [5.581, 0.131, 16.873], [3.635, 10.24, 21.356], [4.883, 6.738, 22.94], [6.356, 6.738, 21.549], [3.635, 6.741, 21.356], [7.621, 5.205, 19.595], [4.975, 8.834, 19.163], [0.778, 8.489, 23.364], [5.226, 3.019, 17.483], [7.875, 10.242, 17.802], [9.245, 3.186, 19.343], [2.552, 1.384, 19.652], [2.428, 5.216, 19.71], [0.778, 1.488, 23.364], [5.735, 6.769, 18.093], [6.028, 4.987, 23.362], [10.28, 8.307, 19.5], [0.382, 6.663, 17.554], [5.088, 2.253, 14.281], [2.613, 3.256, 17.885], [4.187, 6.852, 16.181], [8.442, 1.216, 11.996], [0.361, 10.136, 18.115], [0.971, 6.547, 15.514], [7.729, 3.111, 12.886], [3.928, 10.316, 16.074], [3.834, 10.31, 19.401], [4.88, 4.802, 19.382], [4.741, 5.117, 16.29], [7.851, 3.356, 17.916], [3.002, 6.728, 14.74], [6.872, 1.879, 14.284], [2.969, 1.556, 16.058], [10.318, 7.547, 13.399], [8.907, 3.55, 16.161], [2.938, 6.918, 17.611], [4.15, 2.568, 12.664], [7.89, 7.242, 14.474]]}, "run_times": ["melt and quench of 2 cells with the learned potential PET-MAD, 64 runs (164 atoms): 2,582 to 6,351 s each on 4 vCPUs (AMD EPYC, Intel Xeon).", "r²SCAN relaxation, 127 runs (164 atoms): 113 to 1,102 s each on 16 vCPUs (AMD EPYC, Intel Xeon).", "HSE06 single point, 4 runs (164 atoms): 692 to 893 s each on 16 vCPUs (AMD EPYC, Intel Xeon)."]}